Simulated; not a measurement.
{"film": "amorphous In–Ga–Zn oxide (In:Ga:Zn = 4:2:3)", "defect": "one added H", "method": "Plane-wave PAW DFT in VASP 6.6.1, with the potentials In_d, Ga_d_GW, Zn, O and H, at 450 eV, in a periodic amorphous cell of about 72 metal atoms, made self-consistent at the one k-point (¼, ¼, ¼). Each run begins with a rough one in PBEsol, which in a charged cell gives a BRMIX warning, as it starts from neutral atoms. Every run is a single point at a structure that r²SCAN relaxed in our DFT code, in a cell that a learned potential had quenched. A defect's structure is a minimum from a search about one site. It needn't be the lowest there, nor its charge the stable one. The cell has one defect for about 100 O, and a uniform background cancels any charge. Its O are matched to the perfect film's by the least movement, which also names any vacant site, and a distance from the defect is from the nearest of that site and its H. r²SCAN and LAK are meta-GGAs, and HSE06 is a screened hybrid. A shift is a core electron's binding energy, as XPS sees it, less its element's mean in the perfect cell. An initial-state shift has no hole, and is that of the depth of r²SCAN's 1s level, for the metals too. A shift with the hole comes from the cost in total energy of taking an electron from one atom's O 1s, In 3d, Ga 2p or Zn 2p shell and out of the cell, while the valence electrons relax, without spin, and the atoms and the other core electrons are held. That cost less the 1s level's depth is set against its mean over eight O, or two atoms of that metal, drawn at random from the perfect cell, and the difference is added to the initial-state shift. A defect's cell is aligned with the perfect one on the levels of the half of the atoms that lie furthest from the defect. The atoms described are any hydroxyl's O, the nearest metal to any H on metal and, where electrons are trapped, the nearby metal or pair of metals whose spheres gain most s electrons in r²SCAN. Beside an H, those must also match the metals that hold the electrons in our DFT code. If that leaves no O or no metal, the most changed one is added, which is that within 4 Å whose 1s level the defect moves most, up or down. In, Ga and Zn count as bonded to O within 2.65, 2.35 and 2.5 Å, and to H within 2.45, 2.2 and 2.25, and H to O within 1.3.", "film's_making": "The film is modelled by 6 cubic, periodic and stoichiometric cells of 168 atoms, with no surface and no hydrogen of their own. A learned potential cooled each from a melt, at 10 K/ps from 1,900 to 700 K, at no pressure. 2 more of this film's cells were dropped for beginning to crystallise. r²SCAN relaxed the cells to zero pressure, though a cube keeps a shear stress of about 1 GPa, and aged them: it put a vacancy (neutral, and +2) or a proton at each O, or a hydride beside each metal atom, relaxed, undid that and relaxed again, and kept any form that was over 0.04 eV lower with no O–O or metal–metal bond. A wider search can still find lower ones. A sputtered or ALD film isn't made so, and its structure may differ.", "known_errors": "An initial-state shift can have the wrong sign beside a defect: in our first 450 or so defects, r²SCAN's hole added 0.4 to 1.0 eV at a hydroxyl, and took 0.3 to 1.0 eV from a metal with trapped electrons, 0.2 ± 0.1 from a hydride's metal and 0.1 ± 0.2 from an O beside a vacancy. Beside a charged defect that was alone, with no free carriers, the shifts would be roughly 0.2 eV higher for each positive charge and lower for each negative one, which can be 100% of them, and that isn't added. The few drawn atoms leave the zero of the shifts with a hole unsure by about 0.04 eV, or 8% of a shift of 0.5 eV. In five defects' cells, a cutoff of 600 eV or four k-points moved r²SCAN's shifts by at most 0.01 eV, or 2% of their mean size. Between gases, such shifts were within about 5% of those of PySCF with all electrons, though each metal had only two or three gases. No larger cell was tried, and no second code has repeated a film.", "lab_check": "Against hydroxyls' measured O 1s shifts in eight crystalline hydroxides and oxyhydroxides, r²SCAN's were 14% (0.16 eV) off on average, mostly too small, which passes our bar of 25%. LAK's and HSE06's were 12% off. In amorphous InGaZnO₄, ZnGa₂O₄ and ZnAl₂O₄, seven separations of O 1s from a metal's line, less the same in that metal's own oxide, were 92% (0.23 eV) off in r²SCAN, which misses that bar, though the sources themselves scatter by 0.1 to 0.3 eV. The shifts of metal–metal bonds in GaSe and InSe had the right sign and were 33% too small, but are too few for a test. No shift at a vacancy or a hydride was checked.", "series": "XPS shifts: added H atoms in amorphous In–Ga–Zn oxide (In:Ga:Zn = 4:2:3)", "cell": {"name": "cell 6, site 86", "atoms_with_no_defect": "In32 Ga16 Zn24 O96", "side_Å": 13.03, "film's_density_g/cm³": 6.04}, "charge": "−1", "hydrogen_is": "H on metal", "atoms_within_4_Å_of_the_defect_or_described_below,_by_their_numbers_in_this_cell,_xyz_in_Å": "H 168: 0.00 0.00 0.00; Zn 64: 0.96 -1.09 -0.62; In 19: -0.60 1.51 -1.18; O 81: 0.75 2.47 0.33; O 160: -2.08 0.12 -1.70; Zn 60: 2.28 1.43 -0.26; O 101: 0.24 -0.22 2.69; O 121: 0.83 -2.61 0.59; Zn 62: -0.50 2.15 1.74; O 138: -2.05 1.99 0.43; O 113: 1.30 1.43 -2.18; O 111: 2.92 -0.50 -0.40; O 86: -2.49 -1.13 1.28; O 83: 0.88 -1.62 -2.48; Zn 53: -3.10 0.33 0.06; Ga 37: 0.73 -1.98 2.32; Zn 48: 1.30 0.03 -3.51; In 9: -1.78 -0.73 3.29; O 103: 3.08 1.14 2.05; O 124: -1.77 1.48 3.16", "about_this_form": ["This form came from a search for H on metal, which usually isn't the lowest at this charge: in r²SCAN a hydroxyl beside a metal–metal bond is often lower.", "The film doesn't go back once this defect is undone, so its changes include a lasting rearrangement."], "atoms": [{"line": "O 1s of atom 81", "is": "the most changed O within 4 Å", "neighbours_(and_how_many_O_each_metal_has)": "Zn at 1.90 Å (4 O), Zn at 1.94 Å (5 O), In at 2.23 Å (5 O)", "from_the_defect_Å": 2.6, "in_the_perfect_film": "Zn at 1.92 Å (4 O), Zn at 1.97 Å (4 O), Zn at 1.99 Å (4 O), In at 2.16 Å (5 O)", "moved_from_there_Å": 1.69, "initial-state_shift_in_r²SCAN_eV": -0.85, "of_which_the_change_from_the_perfect_film_eV": -0.81, "shift_with_the_hole_eV": {"r²SCAN": -1.13, "LAK": -1.15, "HSE06": -1.22}}, {"line": "Zn 2p of atom 64", "is": "the nearest metal to an H on metal", "neighbours": "O at 1.94, 1.94 and 2.06 Å; H at 1.58 Å; nearest metal Zn at 2.87 Å", "from_the_defect_Å": 1.58, "in_the_perfect_film": "O at 1.89, 1.97, 1.97 and 2.09 Å; nearest metal Zn at 2.75 Å", "moved_from_there_Å": 0.16, "initial-state_shift_in_r²SCAN_eV": 0.38, "of_which_the_change_from_the_perfect_film_eV": 0.29, "shift_with_the_hole_eV": {"r²SCAN": 0.11, "LAK": 0.07, "HSE06": 0.08}}], "other_atoms_within_4_Å": {"columns": "the atom (and its neighbours), its distance from the defect in Å, its initial-state shift in r²SCAN, and the change in that from the perfect film, in eV", "rows": ["In 19 (5 O and 1 H, was 5 O) 2.01 -0.54 -0.36", "O 160 (InGaZn) 2.69 -0.84 -0.38", "Zn 60 (5 O, was 4 O) 2.70 -0.12 -0.29", "O 101 (In2Ga, was In2GaZn) 2.71 0.07 -0.20", "O 121 (Ga2Zn) 2.80 0.13 0.08", "Zn 62 (4 O) 2.81 0.26 -0.12", "O 138 (InZn4, was InZn3) 2.89 -0.51 -0.23", "O 113 (InZn3) 2.91 -0.33 -0.17", "O 111 (InZn3) 2.98 0.19 0.06", "O 86 (InGaZn) 3.02 -0.37 -0.13", "O 83 (InZn3) 3.09 0.35 -0.11", "Zn 53 (5 O) 3.12 -0.95 -0.22", "Ga 37 (4 O, was 5 O) 3.14 0.18 -0.09", "Zn 48 (4 O) 3.75 -0.17 -0.06", "In 9 (6 O) 3.81 0.25 0.03", "O 103 (In3Zn, was In3) 3.87 0.28 -0.01", "O 124 (In2Zn2) 3.92 0.22 -0.11"]}, "initial-state_shifts_in_r²SCAN_of_the_cell's_96_O": {"mean_change_from_the_perfect_film_of_the_11_within_4_Å_eV": -0.18, "greatest_eV": {"here": 0.69, "at_the_same_sites_in_the_perfect_film": 0.78}, "number_over_+0.8_eV": {"here": 0, "at_the_same_sites_in_the_perfect_film": 0}}, "rough_addition_to_the_shifts_beside_the_defect_if_it_were_alone,_with_no_background_or_free_carriers,_as_a_point_charge_in_the_film's_calculated_static_permittivity_eV": -0.2, "mean_seconds_for_one_hole_on_16_vCPUs,_with_the_last_two_starting_from_r²SCAN's_orbitals": {"the start in PBEsol": 309, "r²SCAN": 522, "LAK": 799, "HSE06": 3390}, "run_times": ["r²SCAN ground state, with core levels and field gradients, in VASP, 2 runs (168 to 169 atoms): 496 to 679 s each on 16 vCPUs (AMD EPYC, Intel Xeon).", "single points with a core hole in r²SCAN, then LAK, then HSE06, in VASP, 2 runs (169 atoms): 4,863 to 5,180 s each on 16 vCPUs (AMD EPYC, Intel Xeon).", "LAK ground state, with core levels and field gradients, in VASP (169 atoms): 753 s on 16 vCPUs (AMD EPYC).", "HSE06 ground state, with core levels and field gradients, in VASP (169 atoms): 2,444 s on 16 vCPUs (AMD EPYC)."]}